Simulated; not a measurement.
{"formula": "K4LiPa3Se8", "space_group": "R-3m", "property": "Bader charges", "method": {"name": "r²SCAN+rVV10, with Bader's analysis of the density", "program": "our DFT code", "known_error": "In our tests on over 100 crystals, our DFT code's and VASP's mean charges of an element differed by 0.01 e in the median, and by about 0.3 e at most, in perchlorates, where our DFT code's match a calculation with all the electrons."}, "notes": ["A Bader charge is not an oxidation state: in a salt it's usually smaller, and in an alloy it also counts how the atoms share the space.", "Our own script averages the atoms' charges, and gives any maximum of the density on a bond between two like atoms of a non-metal or metalloid to those atoms.", "Electrons between the atoms, as in an electride, count as an atom's unless the density has a maximum there.", "The values leave out spin–orbit coupling.", "The remaining notes are on the crystal's structure and ground state.", "Few compounds of Pa have been made, so a missing competing phase is likelier than usual.", "A partly filled 5f shell has several states in r²SCAN, and a calculation can end in one that is up to 0.1 eV per atom above the lowest, with another gap and another ranking of the magnetic orders.", "r²SCAN puts the filled 5f levels of protactinium too high and the empty ones too low, which can close a gap, and then makes its magnetic order unreliable.", "r²SCAN+rVV10 can give a metal moments that are too large, or that the real one lacks, and can choose the wrong order."], "caution": "The crystal's structure or ground state is in some doubt; see the notes after the results.", "structure": {"cell": {"a": 8.394, "c": 22.807}, "sites": [["K", "3a", 0, 0, 0], ["K", "9e", 0.5, 0, 0], ["Li", "3b", 0, 0, 0.5], ["Pa", "9d", 0.5, 0, 0.5], ["Se", "6c", 0, 0, 0.238], ["Se", "18h", 0.1643, 0.8357, 0.0973]], "relaxed_in": "r²SCAN+rVV10", "starting_structure": "a calculated one from the Alexandria database"}, "values": {"mean_charges_e": {"K": 0.79, "Li": 0.91, "Pa": 2.03, "Se": -1.27}, "mean_basin_volumes_Å3": {"K": 21.3, "Li": 4.3, "Pa": 21.8, "Se": 38.6}}, "ground_state": {"method": "r²SCAN+rVV10", "program": "our DFT code", "energy_above_hull_meV_per_atom": 34, "magnetic_order": "ferromagnetic", "kind_of_order_is_decided_in_this_method": false}, "notes_on_the_results": {"notes": ["The remaining notes are on the crystal's structure and ground state.", "The ground state's moments on protactinium are the spins alone, without the orbital moments that spin–orbit coupling brings. The real moments on protactinium, and their order, may be quite different, or they may vanish.", "The magnetic order is undecided, since the lowest states are too close to rank with confidence."]}, "run_times": {"this_property": ["Our DFT code, r²SCAN+rVV10 single point with Bader charges (16 atoms, 8×8×8 k-mesh, spin-polarised): 3.2 min on 16 vCPUs (Intel Xeon)."]}}